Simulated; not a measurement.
{"material": "amorphous SiO₂/largely crystalline HfO₂ with an oxide layer of 75% Li and 25% Pr", "family": "dipole layers between amorphous silica and largely crystalline hafnia", "design": {"dopant": "Pr", "codopant": "Li", "share": 75}, "added_cations_1e14_per_cm2": {"Li": 5.44, "Pr": 1.81}, "method": "Learned potentials made this structure. NEP89 quenched the two films, and PET-MAD relaxed them, and then, with every mass set to 25 u, melted the middle of the stack at 5000 K, held it at 3200 K for 4.5 ps, cooled it to 1400 K in 9 ps and then to 100 K, and relaxed it. r²SCAN in our DFT code at 500 eV (PAW, Γ point, dipole correction) then relaxed it for up to 12 steps, towards 0.12 eV/Å. Atoms tagged 0 stayed where the potentials put them, and those tagged 2 moved as one body. The undoped stacks' and crystalline oxides' values were calculated beforehand in our DFT code, with the same PAW files. A threshold shift is the vacuum step of a blank, which is the same stack with a layer of HfO₂, less this stack's. The learned potential is poor for open 4f shells, so it melted La in place of Pr, and only the DFT relaxation tells the two apart. There Pr is trivalent, with its 4f electrons held in the core, so their levels are left out of the gap.", "check_against_measurements": "This method missed its check: for six elements, differences between mean shifts were 0.32 V off, where 0.25 was allowed and predicting no change gives 0.44. That supports a large change's direction, and not its size. The other quantities are unchecked. No measured shift was compared for Li. No measured shift was compared for Pr.", "limits": "There is no silicon channel, gate metal or fixed charge, and the layer was put at the interface by hand. The potentials have no explicit long-range electrostatics. PET-MAD's energies favour large dipoles more than r²SCAN's do, so it probably exaggerates differences between layers. The slab's free faces can set its gap. The melt's height is fixed by an assumed volume for each oxide, which the added thickness mostly repeats.", "note": "This is one small glass. Its step scatters from glass to glass by 0.6 to 1.2 V, depending on the layer, so only the mean of many is a prediction. A state's shares are as our DFT code divides it among the atoms, and another division would give other shares.", "caution": "Some of these results are doubtful; see the notes after them.", "zero_of_the_shifts": "The blank only adds HfO₂ to HfO₂, which should shift nothing, yet its vacuum step lies 0.26 ± 0.05 V from that of the stack with no layer, for an unknown cause. So the zero of these shifts is unsure by about that much, and those from the blank were mostly more negative than the measured ones.", "threshold_shift_of_all_cells_V": {"mean": -0.906, "standard_error": 0.068, "cells": 128, "mean_from_the_stack_with_no_layer": -0.641}, "r2SCAN": {"vacuum_step_hafnia_less_silica_eV": -1.42, "slab_gap_eV": 3.93, "highest_filled_state_shares": {"O": 0.93, "Si": 0.03, "Hf": 0.01, "Li": 0.03, "Pr": 0.0}, "lowest_empty_state_shares": {"O": 0.4, "Si": 0.0, "Hf": 0.6, "Li": 0.0, "Pr": 0.0}, "threshold_shift_V": -0.188, "largest_force_left_eV_per_angstrom": 0.113, "dopants": {"Li": {"effective_coordination_number": 2.39, "oxygen_bond_angstrom": 1.885, "share_of_its_oxygens_on_Si": 0.67, "share_of_its_oxygens_on_Hf": 0.58}, "Pr": {"effective_coordination_number": 5.96, "oxygen_bond_angstrom": 2.438, "share_of_its_oxygens_on_Si": 0.27, "share_of_its_oxygens_on_Hf": 0.91}}, "Si_O_Si_bridges": 38, "oxygens_on_one_Si": 21, "O_O_bonds": 0}, "structure_from_the_learned_potentials": {"cell_angstrom": [10.5, 10.5, 28.0], "elements": "O O O Si O Si O Si O O O Si Si O Si O Si O O Si O O O Si Si O O O Si Si O Si O Si O Si O Si O Si O O Si O Si O O O O Si O O O O O O O O O O Si O Si O Si O O O O O Si O Hf Hf O Hf O O O O O O Hf O Hf Hf O Hf O Hf O O O O O Hf Hf Hf O O Hf O Hf O O O O Hf Hf O O O Hf O O O Hf O O Hf O O O Hf O O O O O O Hf O Hf O O O Hf O O Hf O O Hf O O Li O Li Li Pr O Li O Pr Li Li O O", "tags": "11101001101000111110100100000011100101010110010010110101001111001000111022211212212212111122111211121212112121212212112221222121211121221212122111111111111111", "positions_angstrom": [[9.896, 6.821, 13.901], [5.351, 3.297, 10.164], [4.743, 0.605, 9.977], [3.048, 6.274, 8.499], [6.985, 7.326, 13.852], [3.704, 4.766, 6.034], [3.866, 1.414, 7.544], [5.837, 5.408, 15.839], [3.787, 3.138, 13.865], [5.513, 8.206, 5.419], [6.582, 4.735, 12.019], [8.765, 9.824, 6.352], [5.03, 0.634, 8.361], [2.208, 0.648, 5.595], [1.022, 9.535, 11.331], [6.539, 4.765, 14.52], [5.668, 7.274, 9.065], [7.371, 9.919, 13.928], [8.874, 1.76, 9.728], [8.962, 6.721, 6.543], [5.348, 4.005, 16.472], [8.94, 5.704, 7.823], [10.147, 10.12, 5.508], [9.912, 7.64, 12.515], [7.987, 1.631, 8.338], [7.657, 6.452, 5.572], [0.04, 3.918, 8.98], [5.44, 9.821, 7.47], [5.764, 9.775, 5.863], [8.961, 4.293, 8.619], [0.931, 7.949, 11.871], [6.204, 8.762, 13.946], [0.975, 1.452, 9.209], [3.611, 1.467, 5.944], [2.461, 5.691, 5.431], [5.656, 3.413, 17.972], [8.666, 0.412, 7.542], [10.373, 2.454, 9.876], [1.766, 6.825, 7.678], [1.033, 10.319, 9.126], [6.324, 6.992, 7.617], [7.911, 4.383, 9.847], [4.771, 1.977, 10.969], [6.371, 1.542, 8.411], [6.106, 6.777, 6.011], [10.337, 9.755, 10.136], [8.414, 3.063, 7.689], [5.112, 5.533, 5.608], [2.178, 9.631, 10.104], [1.471, 6.856, 6.069], [5.69, 5.822, 9.806], [1.36, 0.15, 12.388], [4.819, 0.511, 5.267], [5.682, 1.776, 12.278], [8.879, 8.308, 6.948], [3.226, 2.28, 11.308], [3.632, 4.993, 7.654], [3.628, 3.132, 5.622], [9.421, 9.202, 12.542], [0.058, 2.694, 11.47], [8.933, 10.196, 13.768], [6.378, 8.384, 9.934], [1.202, 9.896, 6.014], [1.726, 8.403, 5.534], [6.397, 4.542, 10.439], [1.096, 9.805, 7.618], [4.09, 7.516, 8.698], [7.354, 10.024, 5.535], [9.821, 9.794, 15.063], [8.858, 6.808, 11.61], [9.888, 2.643, 13.007], [10.402, 6.494, 5.801], [4.134, 9.376, 22.299], [9.39, 9.371, 22.311], [5.28, 0.623, 22.733], [5.632, 7.947, 17.152], [7.074, 0.548, 19.084], [0.354, 2.371, 20.914], [9.761, 2.482, 16.911], [5.606, 5.875, 20.914], [5.276, 4.126, 22.728], [1.609, 4.154, 19.107], [4.13, 5.872, 22.298], [8.136, 2.371, 20.728], [2.379, 1.794, 13.211], [1.471, 0.623, 21.196], [7.269, 9.398, 17.05], [7.929, 5.675, 13.167], [5.441, 8.998, 15.401], [0.299, 4.123, 17.373], [0.357, 9.373, 20.916], [8.131, 5.875, 20.727], [4.102, 7.474, 18.402], [1.901, 2.794, 16.946], [2.691, 0.623, 14.704], [1.466, 7.622, 21.192], [2.9, 2.49, 18.595], [8.375, 9.334, 18.693], [4.577, 9.801, 17.702], [2.84, 0.628, 22.671], [6.014, 0.562, 17.008], [0.033, 7.617, 22.726], [2.973, 5.852, 18.546], [5.276, 7.623, 22.729], [1.588, 5.814, 17.098], [1.633, 9.122, 16.917], [8.094, 0.623, 22.689], [8.151, 5.834, 18.413], [4.131, 2.372, 22.3], [9.406, 7.562, 18.365], [2.879, 5.869, 20.709], [6.913, 6.195, 16.825], [1.467, 4.121, 21.193], [2.885, 9.384, 20.711], [9.45, 5.524, 16.775], [5.611, 9.376, 20.919], [5.636, 2.838, 13.992], [4.785, 1.959, 18.075], [2.836, 4.124, 22.667], [9.388, 2.369, 22.31], [0.351, 5.87, 20.91], [7.025, 2.418, 17.387], [8.091, 7.624, 22.684], [6.722, 4.124, 21.21], [0.033, 4.12, 22.728], [9.404, 4.146, 18.895], [2.884, 2.371, 20.71], [6.718, 4.242, 18.99], [2.837, 7.625, 22.661], [2.07, 0.632, 18.932], [2.794, 9.213, 18.5], [9.613, 0.363, 18.419], [9.385, 5.869, 22.31], [4.206, 4.216, 18.644], [8.09, 4.122, 22.684], [8.14, 9.381, 20.728], [8.604, 2.138, 18.575], [0.037, 0.62, 22.731], [1.691, 7.535, 19.166], [6.726, 0.624, 21.213], [6.894, 7.604, 19.022], [5.61, 2.373, 20.92], [6.721, 7.624, 21.211], [9.072, 1.254, 13.285], [5.056, 9.062, 12.884], [2.397, 6.95, 11.161], [0.7, 2.565, 13.976], [5.349, 9.42, 11.124], [8.154, 8.248, 10.416], [0.839, 0.78, 16.175], [2.637, 5.711, 9.937], [3.041, 3.948, 10.196], [5.743, 1.378, 15.251], [0.042, 7.518, 16.117], [3.968, 9.789, 14.384], [0.237, 6.504, 19.057], [9.006, 3.949, 13.274], [4.683, 6.507, 15.932]]}, "structure_after_r2SCAN": {"cell_angstrom": [10.5, 10.5, 28.0], "elements": "O O O Si O Si O Si O O O Si Si O Si O Si O O Si O O O Si Si O O O Si Si O Si O Si O Si O Si O Si O O Si O Si O O O O Si O O O O O O O O O O Si O Si O Si O O O O O Si O Hf Hf O Hf O O O O O O Hf O Hf Hf O Hf O Hf O O O O O Hf Hf Hf O O Hf O Hf O O O O Hf Hf O O O Hf O O O Hf O O Hf O O O Hf O O O O O O Hf O Hf O O O Hf O O Hf O O Hf O O Li O Li Li Pr O Li O Pr Li Li O O", "tags": "11101001101000111110100100000011100101010110010010110101001111001000111022211212212212111122111211121212112121212212112221222121211121221212122111111111111111", "positions_angstrom": [[9.885, 6.861, 13.885], [5.32, 3.316, 10.147], [4.727, 0.615, 9.968], [3.048, 6.274, 8.499], [6.955, 7.347, 13.814], [3.704, 4.766, 6.034], [3.866, 1.414, 7.544], [5.808, 5.424, 15.794], [3.772, 3.168, 13.832], [5.513, 8.206, 5.419], [6.576, 4.723, 12.003], [8.765, 9.824, 6.352], [5.03, 0.634, 8.361], [2.208, 0.648, 5.595], [1.012, 9.549, 11.315], [6.523, 4.794, 14.481], [5.667, 7.286, 9.061], [7.344, 9.943, 13.91], [8.875, 1.76, 9.727], [8.962, 6.721, 6.543], [5.342, 4.01, 16.41], [8.94, 5.704, 7.823], [10.147, 10.12, 5.508], [9.887, 7.665, 12.493], [7.987, 1.631, 8.338], [7.657, 6.452, 5.572], [0.04, 3.918, 8.98], [5.44, 9.821, 7.47], [5.764, 9.775, 5.863], [8.961, 4.293, 8.619], [0.912, 7.967, 11.864], [6.177, 8.786, 13.902], [0.977, 1.46, 9.205], [3.611, 1.467, 5.944], [2.461, 5.691, 5.431], [5.652, 3.424, 17.91], [8.666, 0.412, 7.542], [10.372, 2.457, 9.871], [1.766, 6.825, 7.678], [1.039, 10.33, 9.119], [6.324, 6.992, 7.617], [7.9, 4.374, 9.839], [4.746, 1.987, 10.952], [6.371, 1.542, 8.411], [6.106, 6.777, 6.011], [10.334, 9.768, 10.121], [8.414, 3.063, 7.689], [5.112, 5.533, 5.608], [2.179, 9.641, 10.101], [1.471, 6.856, 6.069], [5.701, 5.843, 9.814], [1.333, 0.171, 12.369], [4.819, 0.511, 5.267], [5.662, 1.784, 12.255], [8.879, 8.308, 6.948], [3.202, 2.296, 11.288], [3.632, 4.993, 7.654], [3.628, 3.132, 5.622], [9.386, 9.22, 12.517], [0.05, 2.709, 11.468], [8.907, 10.22, 13.743], [6.358, 8.422, 9.917], [1.202, 9.896, 6.014], [1.726, 8.403, 5.534], [6.386, 4.543, 10.42], [1.096, 9.805, 7.618], [4.09, 7.516, 8.698], [7.354, 10.024, 5.535], [9.809, 9.826, 15.034], [8.839, 6.835, 11.582], [9.871, 2.66, 12.994], [10.402, 6.494, 5.801], [4.153, 9.385, 22.236], [9.41, 9.38, 22.248], [5.3, 0.632, 22.67], [5.612, 7.962, 17.098], [7.075, 0.562, 19.022], [0.374, 2.38, 20.852], [9.751, 2.492, 16.859], [5.625, 5.884, 20.851], [5.296, 4.134, 22.665], [1.617, 4.167, 19.038], [4.149, 5.881, 22.235], [8.156, 2.38, 20.665], [2.354, 1.814, 13.205], [1.491, 0.632, 21.134], [7.247, 9.411, 16.994], [7.904, 5.694, 13.134], [5.41, 9.016, 15.357], [0.286, 4.136, 17.299], [0.376, 9.381, 20.853], [8.151, 5.883, 20.664], [4.097, 7.486, 18.354], [1.899, 2.806, 16.883], [2.668, 0.634, 14.676], [1.486, 7.63, 21.13], [2.9, 2.51, 18.525], [8.371, 9.353, 18.623], [4.558, 9.818, 17.652], [2.86, 0.636, 22.609], [5.991, 0.569, 16.936], [0.053, 7.626, 22.663], [2.967, 5.869, 18.479], [5.295, 7.632, 22.667], [1.579, 5.836, 17.028], [1.628, 9.136, 16.866], [8.114, 0.632, 22.627], [8.153, 5.854, 18.34], [4.15, 2.381, 22.238], [9.413, 7.596, 18.264], [2.899, 5.878, 20.646], [6.88, 6.196, 16.788], [1.487, 4.13, 21.131], [2.905, 9.392, 20.648], [9.429, 5.532, 16.708], [5.631, 9.384, 20.856], [5.618, 2.869, 13.953], [4.783, 1.976, 18.023], [2.856, 4.133, 22.604], [9.408, 2.377, 22.248], [0.371, 5.879, 20.848], [7.02, 2.428, 17.317], [8.11, 7.632, 22.621], [6.741, 4.132, 21.147], [0.053, 4.128, 22.666], [9.41, 4.164, 18.835], [2.903, 2.379, 20.647], [6.725, 4.244, 18.925], [2.857, 7.634, 22.599], [2.072, 0.65, 18.853], [2.788, 9.225, 18.443], [9.611, 0.377, 18.359], [9.405, 5.878, 22.247], [4.211, 4.237, 18.574], [8.11, 4.131, 22.621], [8.16, 9.389, 20.665], [8.591, 2.156, 18.509], [0.057, 0.629, 22.668], [1.691, 7.538, 19.099], [6.745, 0.633, 21.15], [6.908, 7.62, 18.965], [5.63, 2.382, 20.857], [6.74, 7.633, 21.148], [9.044, 1.276, 13.254], [5.022, 9.071, 12.842], [2.367, 6.924, 11.179], [0.676, 2.575, 13.978], [5.274, 9.43, 11.076], [8.125, 8.317, 10.425], [0.826, 0.776, 16.175], [2.638, 5.707, 9.933], [3.088, 3.95, 10.15], [5.693, 1.396, 15.192], [0.073, 7.527, 16.07], [3.946, 9.815, 14.331], [0.225, 6.515, 18.995], [8.992, 3.971, 13.258], [4.649, 6.516, 15.884]]}, "notes_on_the_results": {"known_limit": "Where our DFT code holds a lanthanide's 4f shell in the core, it uses pslibrary's PAW files with an added f projector. That projector was set by agreement with VASP, so a repeat in VASP isn't wholly independent. "}, "run_times": ["melt and quench of 2 cells with the learned potential PET-MAD, 64 runs (158 atoms): 2,025 to 6,160 s each on 4 vCPUs (AMD EPYC, Intel Xeon).", "r²SCAN relaxation in our DFT code, 128 runs (158 atoms): 114 to 981 s each on 16 vCPUs (AMD EPYC, Intel Xeon).", "HSE06 single point in our DFT code, 4 runs (158 atoms): 711 to 928 s each on 16 vCPUs (Intel Xeon)."]}